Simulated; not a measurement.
{"formula": "BaPd5P2", "space_group": "Immm", "property": "optical response and colour of a metal", "method": {"name": "r²SCAN", "program": "dft", "known_error": "In our tests on 21 metals, its reflectance near 633 nm missed the measured one by 4 percentage points in the median, but by 19 to 28 in copper, TiN and AuAl₂, and in an earlier test by 38 in VN."}, "notes": ["The spectrum is that of independent particles, without local fields or spin–orbit coupling. The free electrons' damping isn't calculated, but taken as 0.1 eV. The transitions between bands are smeared by 0.1 eV, and their lifetimes, which would smooth peaks and dips, are left out.", "A reflectance is a flat surface's at normal incidence, and the colour is that of its mirror reflection in daylight. They and ε are means over polarisations. The film is free-standing and has that mean ε, and the sunlight is AM1.5G. The sphere is far smaller than the wavelength, and a value for a range is a mean over photon energy.", "The lowest plasmon is taken as the first energy at which ε₁ rises through zero with an ε₂ under 2, or under 5 if that zero is sharp. The strongest peak of energy loss can lie far higher. Over 8 eV ε₁ often grazes zero, so the plasmon can be many eV wide, and another zero could have counted. Its energy hasn't been tested against measurement."], "structure": {"cell": {"a": 4.166, "b": 6.948, "c": 9.901}, "sites": [["Ba", "2a", 0, 0, 0], ["Pd", "2d", 0.5, 0, 0.5], ["Pd", "8l", 0, 0.1937, 0.3344], ["P", "4j", 0.5, 0, 0.2669]], "relaxed_in": "r²SCAN", "starting_structure": "a calculated one from the Open Quantum Materials Database"}, "values": {"unscreened_plasma_energy_of_free_electrons_eV": 3.53, "least_unscreened_plasma_energy_over_polarisations_eV": 2.24, "polarisation_of_plasmon_and_onset": "along b", "lowest_plasmon_eV": 21.02, "interband_onset_eV": null, "reflectance_percent": {"450 nm": 42, "550 nm": 42, "633 nm": 40, "650 nm": 41}, "permittivity_at_633_nm": {"ε1": 3.8, "ε2": 11}, "interband_ε2": {"0.5 eV": 51, "0.75 eV": 30, "1 eV": 17, "1.25 eV": 13, "1.5 eV": 11, "2 eV": 11, "3 eV": 10, "5 eV": 5.3}, "colour_CIELAB": {"L*": 71, "a*": -1, "b*": -1, "C*": 1}, "sunlight_absorbed_by_an_opaque_piece_percent": 50, "daylight_through_a_10_nm_film_percent": 35, "width_of_hyperbolic_range_eV": 0.0, "absorption_of_a_small_sphere_in_water_um2_per_um3": {"400 to 700 nm": 19, "700 to 1350 nm": 8.9}, "mean_interband_ε2_from_800_to_2500_nm": 22}, "ground_state": {"method": "r²SCAN", "program": "dft", "energy_above_hull_meV_per_atom": 21, "magnetic_order": "none"}, "notes_on_the_results": {"notes": ["The free electrons' plasma energy is 3.53 eV (3.4 along a, 4.6 along b and 2.2 along c). The plasmon is given for light polarised along b, where the crystal conducts best. That polarisation's ε₁ first rises through zero at 1.99 eV, but with an ε₂ of 9.6 that is too damped to count as a plasmon. The lowest zero that is sharp, or has little loss, is the plasmon at 21.02 eV.", "For light polarised along b, the ε₂ of the transitions between bands is already over 1 at 0.3 eV, the lowest energy that is looked at, so no onset is given. A clear window, in which it stays under 1 just above the plasmon, is looked for only where the plasmon lies under 5 eV.", "At 633 nm, by axis, ε is 5.2 + 9.8i along a, −0.20 + 9.6i along b and 6.3 + 15i along c. Depending on the polarisation, it reflects 36% along a, 42% along b and 44% along c, a contrast of 8 points.", "The absorption of a small sphere of it in water has no strong, clear peak between 0.5 and 5 eV, but rises to 56 μm² per μm³ by 5 eV. The sphere's plasmon needs ε₁ near −3.5 and a small ε₂.", "From 0.44 eV to 1.99 eV, ε₁ is negative for one polarisation and positive for another, and that is the widest of several such stretches. But to count as hyperbolic it has to be larger in size than ε₂ in both, and no such range is 0.05 eV wide. Within that stretch it comes nearest at 1.67 eV, where ε is 4.3 + 10i along a, −3.9 + 8.7i along b and 5.4 + 14i along c."]}, "run_times": {"this_property": ["r²SCAN single point with independent-particle optics (8 atoms, 540 k-points, 270-point k-mesh for the optics, 129 bands, k·p interpolation between the k-points): 1.7 min on 4 vCPUs (AMD EPYC)."]}}